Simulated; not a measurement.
{"formula": "C12H16AgClN4O6", "space_group": "P-42_1c", "property": "band gap", "method": {"name": "HSE06, without phonons or spin–orbit coupling, but for the values that name the coupling", "program": "dft"}, "structure": {"cell": {"a": 8.8, "c": 10.937}, "sites": [["Ag", "2a", 0, 0, 0], ["C", "8e", 0.0848, 0.3993, 0.1251], ["C", "8e", 0.1578, 0.2474, 0.8], ["C", "8e", 0.1575, 0.2782, 0.2055], ["O", "4d", 0, 0.5, 0.1999], ["O", "8e", 0.0456, 0.8732, 0.4237], ["N", "8e", 0.1076, 0.1727, 0.8765], ["H", "8e", 0.0098, 0.3419, 0.0598], ["H", "8e", 0.0384, 0.3285, 0.5737], ["H", "8e", 0.0711, 0.2086, 0.2506], ["H", "8e", 0.2282, 0.2041, 0.1489], ["Cl", "2b", 0, 0, 0.5]], "relaxed_in": "r²SCAN+rVV10", "starting_structure": "a measured one from the Crystallography Open Database"}, "values": {"band_gap_eV": 6.64, "gap_type": "indirect, but nearly direct", "valence_top_at": "Γ", "conduction_bottom_at": "Z", "least_direct_gap_eV": 6.66, "least_direct_gap_at": "Z", "band_gap_with_spin_orbit_eV": 6.59}, "ground_state": {"method": "r²SCAN+rVV10", "program": "dft", "energy_above_hull_meV_per_atom": 514, "band_gap_eV": 5.3, "magnetic_order": "none"}, "notes_on_the_results": {"notes": ["At their nearest, the two edges' k-points lie 0.29 Å⁻¹ apart.", "The gap with spin–orbit coupling is HSE06's, less the 0.05 eV that the coupling takes from the gap in r²SCAN on this structure.", "The remaining notes are on the crystal's structure and ground state.", "Its volume ends 9% smaller than in the measured structure from which it began. The calculation leaves out thermal and zero-point expansion."], "on_the_method": {"known_error": "In our tests on 19 crystals other than halides to which it gave over 6 eV, HSE06 missed the measured gap, mostly an edge of absorption, by 0.65 eV on average, and was usually too narrow."}}, "run_times": {"this_property": ["HSE06 single point with band energies (80 atoms, 8 k-points, bands at 5 k-points): 38 s on 32 vCPUs (AMD EPYC).", "r²SCAN single point, 2 runs (80 atoms): 12 s (3×3×3 k-mesh) and 22 s (54 k-points) on 16 vCPUs (AMD EPYC).", "r²SCAN single point with band energies, 3 runs (80 atoms, 3×3×3 k-mesh): from 15 s (bands at 5 k-points) to 34 s (bands at 16 k-points) on 16 vCPUs, summing to 80 s.", "r²SCAN+SOC single point with band energies (80 atoms, 3×3×3 k-mesh, with a search for the band edges over many further k-points): 4.0 min on 16 vCPUs (AMD EPYC).", "Together these used 1.9 vCPU-hours.", "Of these, the runs added for a study of the band edges with spin–orbit coupling (methods run: r²SCAN, r²SCAN+SOC) used 94 vCPU-minutes.", "A calculation may also rest on runs that weren't added for it."]}}